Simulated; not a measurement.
{"layers_of": "acac", "formula": "C5H7O2", "series": "Only the coverage changes.", "abbreviations": {"acac": "acetylacetonate, C5H7O2"}, "face": "CoAl(110)", "about": "Part of a network of reactions for the thermal atomic layer deposition of CoAl on itself. The slab was cut from the crystal at rev-vdW-DF2's lattice (a = 2.839 Å), and is 6.2 Å thick, with its lowest 50% of atoms held and Al and Co outermost. It's the face that NiAl and RhAl have lowest in rev-vdW-DF2, and its surface energy is 5% above that of CoAl's own lowest, (210), at the middle of the film's range of chemical potentials. In rev-vdW-DF2's tests of this slab with Cl, CO and an adatom, a finer k-mesh than the energies' moved an energy of adsorption by up to 0.02 eV (0.8%), a wider cell (where the site was the same) by 0.006 eV (0.3%), and more held layers by 0.04 eV (1.9%), where the percentages are of those energies' mean size. The clean slab has no moment in rev-vdW-DF2, but r²SCAN+rVV10 has a magnetic state that is 41 meV an atom lower, which isn't used.", "method": "Plane-wave PAW DFT in our DFT code. rev-vdW-DF2 made the structures and vibrations, from starts that learned potentials proposed, and r²SCAN+rVV10, optB88-vdW and RPBE are single points on those structures. optB88-vdW is close kin to rev-vdW-DF2, so their agreement shows little. RPBE has no dispersion, so it binds large fragments too weakly, to the slab and to each other. A star marks what is adsorbed. Energies are electronic, with no zero-point energy unless they say so. PET-MAD ran with D3 dispersion. The slab is Al32Co32, with its lowest 32 atoms held, in a cell of 0.91 nm² by 25 Å, with a dipole correction. Its k-mesh is 2×2 shifted for structures and 3×3 shifted for energies, which are extrapolated from a Gaussian smearing of 0.2 eV. Each energy had a search for lower electronic states. rev-vdW-DF2's also tested for a magnet, and the other methods have spin only where it found one. Each layer is the lowest that was found with every copy whole and touching the slab, and with no atom of the slab over about 1.8 Å from its site. It has to repeat with the cell, so an order that doesn't fit is missed. Copies may not come within bonding distance, of about 1.25 single bonds, except by metal, Si or B atoms, or as bare P. Nothing here tests a layer against breaking up, or against a compound of the film. The cell holds only a few copies, and some counts can't pack evenly in it. So where the binding jumps, and by how much, depends on the cell as well as on the ligand. ", "known_errors": ["Against 9 binding energies of H, O and small molecules on Ru, Rh and Ir, derived from measurements, the mean absolute error was 0.33 eV (29% of the mean size) in rev-vdW-DF2, 0.49 (43%) in r²SCAN+rVV10, 0.33 (29%) in optB88-vdW and 0.29 (25%) in RPBE. In rev-vdW-DF2, all of them were too strong. RPBE's error is mostly that of NH₃ and two alkanes, which it binds too weakly or not at all. In rev-vdW-DF2, 7 differences between them of over 0.2 eV (0.61 on average) were 25% off, and 100% had the right sign. So rev-vdW-DF2 missed our pass mark (0.2 eV and 25%, with differences under 50% off and 85% right in sign). Trends between faces are barely tested. No measured case had a halogen, a precursor or a large ligand, or was on Mo or a compound.", "Against the 7 densest layers seen in vacuum on Ru and Rh, the mean absolute error was 0.10 of a layer (17% of the mean size) in rev-vdW-DF2, 0.14 (23%) in r²SCAN+rVV10, 0.10 (17%) in optB88-vdW and 0.08 (14%) in RPBE. Ours end where one more molecule binds by under 30 kT, partly at assumed temperatures, and Cl's and Br's were 56% and 31% too dense in rev-vdW-DF2, though slow sticking may limit the measured ones. Against 2 measured falls of binding with coverage on Ru, the mean absolute error was 0.18 eV (41% of the mean size) in rev-vdW-DF2, 0.15 (34%) in r²SCAN+rVV10, 0.18 (40%) in optB88-vdW and 0.07 (16%) in RPBE. So rev-vdW-DF2 met our pass mark (20% in the layers, and 0.2 eV and 50% in the falls). No measured case was of a large ligand, or on Mo or a compound.", "For 42 random fragments and faces, a search twice as long from another seed differed by 0.010 eV a copy on average over 216 counts (4% of their mean change with coverage), and 0.24 at worst, where no atom of the slab had moved by over 0.8 Å. Where one had, it was 0.037 eV a copy on average over 69 counts (11% of their mean change with coverage), and 0.23 at worst.", "In 54 random cases with no spin in the narrower cells, VASP's r²SCAN+rVV10 gave the changes in a copy's mean energy with coverage within 0.011 eV of this program's on average (2.4% of their mean size), and 0.05 eV at worst."], "search": "At each count the learned potential PET-MAD began 64 to 96 relaxations, of ordered and random arrangements and of changes to the lowest. Another learned potential also ranked the lowest, with short anneals. DFT relaxed up to 5 of each count, and a lower one may exist.", "reaction": "5 CH4(g) + 2 H2O(g) → acac* + 8.5 H2(g)", "how_to_read": "A further copy's energy is the mean for those added since the row before. Structures have z from the clean slab's highest atom, and leave out H. Distances between copies leave out H.", "clean_face_in_rev-vdW-DF2": {"sides_Å": [[9.83, 0.0], [-3.28, 9.27]], "repeats_of_its_smallest_cell": 8, "work_function_eV": 5.0, "highest_atoms_Å": "Al 4.92 6.95 -2.12; Al 0.00 6.95 -2.12; Al 3.28 4.64 -2.12; Al 6.56 2.32 -2.12; Al -1.64 4.64 -2.12; Al 1.64 2.32 -2.12; Al 1.64 9.27 -2.12; Al -3.28 9.27 -2.12; Co 5.74 4.64 -2.14; Co 0.82 4.64 -2.14; Co 4.10 2.32 -2.14; Co 4.10 9.27 -2.14; Co -0.82 2.32 -2.14; Co -0.82 9.27 -2.14; Co 2.46 6.95 -2.14; Co -2.46 6.95 -2.14; Al 6.56 5.80 0.00; Al 1.64 5.79 0.00; Al 4.92 3.48 0.00; Al 8.19 1.16 0.00; Al 0.00 3.48 0.00; Al 3.28 1.16 0.00; Al 3.28 8.11 0.00; Al -1.64 8.11 0.00; Co 4.10 5.80 -0.20; Co -0.82 5.80 -0.20; Co 2.46 3.48 -0.20; Co 5.74 1.16 -0.20; Co 7.37 3.48 -0.20; Co 0.82 1.16 -0.20; Co 0.82 8.11 -0.20; Co 5.73 8.11 -0.20"}, "layers": [{"copies": 1, "per_nm²": 1.1, "each_further_copy_eV": {"rev-vdW-DF2": 3.47, "r²SCAN+rVV10": 3.83, "optB88-vdW": 3.41, "RPBE": 6.08, "range": "2.67 eV, 64% of their mean size (0.42 eV without RPBE)", "signs": "agree"}, "in_rev-vdW-DF2": {"copies_by_their_bonds": {"C to 1 Al and 1 Co; C to 1 Co (×2); O to 1 Al and 1 Co (×2)": 1}, "bonds_to_the_slab_Å": {"C–Al": "2.32", "C–Co": "1.99 to 2.08", "O–Al": "1.91 to 1.93", "O–Co": "2.04 to 2.10"}, "mean_bader_charge_e": -1.84, "work_function_eV": 4.14, "largest_move_of_a_slab_atom_Å": 0.15, "structure_Å": "C 2.76 5.66 2.77; C 3.75 5.26 1.70; O 3.80 3.87 1.47; C 5.05 5.92 1.62; C 5.37 7.35 1.85; C 6.28 7.73 2.98; O 4.46 8.29 1.50"}}, {"copies": 2, "per_nm²": 2.2, "each_further_copy_eV": {"rev-vdW-DF2": 3.44, "r²SCAN+rVV10": 3.79, "optB88-vdW": 3.25, "RPBE": 6.31, "range": "3.06 eV, 73% of their mean size (0.54 eV without RPBE)", "signs": "agree"}, "mean_of_all_copies_eV": {"rev-vdW-DF2": 3.45, "r²SCAN+rVV10": 3.81, "optB88-vdW": 3.33, "RPBE": 6.19}, "in_rev-vdW-DF2": {"copies_by_their_bonds": {"C to 1 Co (×3); O to 1 Al; O to 2 Al and 1 Co": 2}, "bonds_to_the_slab_Å": {"C–Co": "1.99 to 2.19", "O–Al": "1.84 to 2.12", "O–Co": "2.02"}, "to_the_nearest_other_copy_Å": "3.24", "mean_bader_charge_e": -1.91, "work_function_eV": 3.78, "largest_move_of_a_slab_atom_Å": 0.17, "structure_Å": "C 2.82 3.40 2.94; C 1.99 3.04 1.73; O 1.23 4.12 1.24; C 1.13 1.82 1.79; C 1.74 0.52 1.82; C 1.18 -0.53 2.76; O 3.12 0.44 1.68; C 7.73 3.40 2.94; C 6.91 3.04 1.73; O 6.15 4.12 1.24; C 6.05 1.82 1.80; C 6.66 0.52 1.83; C 6.10 -0.53 2.76; O 8.04 0.45 1.68"}}, {"copies": 3, "per_nm²": 3.3, "mean_of_all_copies_eV": {"rev-vdW-DF2": 3.81, "r²SCAN+rVV10": 4.28, "optB88-vdW": 3.57, "RPBE": 6.52}, "in_rev-vdW-DF2": {"copies_by_their_bonds": {"C to 1 Al and 1 Co; C to 1 Co (×2); O to 1 Al; O to 2 Al and 1 Co": 2, "O to 1 Al; O to 1 Al and 1 Co": 1}, "bonds_to_the_slab_Å": {"C–Al": "2.47 to 2.55", "C–Co": "1.95 to 2.15", "O–Al": "1.84 to 2.00", "O–Co": "2.00 to 2.10"}, "to_the_nearest_other_copy_Å": "2.72 to 3.10", "mean_bader_charge_e": -1.69, "work_function_eV": 3.04, "largest_move_of_a_slab_atom_Å": 1.13, "structure_Å": "C 2.91 3.61 2.88; C 2.08 3.22 1.69; O 1.29 4.29 1.16; C 1.18 2.04 1.78; C 1.72 0.73 1.86; C 1.08 -0.22 2.82; O 3.09 0.58 1.75; C 7.76 2.99 2.96; C 6.93 2.83 1.71; O 6.19 3.98 1.28; C 6.01 1.67 1.74; C 6.61 0.36 1.73; C 6.06 -0.66 2.71; O 8.00 0.28 1.60; C -4.60 6.21 5.13; C -3.70 6.13 3.94; O -4.29 6.17 2.79; C -2.31 6.07 4.09; C -1.39 6.03 3.02; C 0.06 6.20 3.27; O -1.77 5.90 1.77"}}, {"copies": 4, "per_nm²": 4.4, "mean_of_all_copies_eV": {"rev-vdW-DF2": 4.62, "r²SCAN+rVV10": 5.06, "optB88-vdW": 4.35, "RPBE": 7.27}, "in_rev-vdW-DF2": {"copies_by_their_bonds": {"O to 1 Al; O to 1 Co": 1, "H to 1 Co; O to 1 Co": 1, "O to 1 Al and 1 Co (×2)": 1, "C to 1 Al and 1 Co; C to 1 Co (×2); O to 1 Al and 1 Co (×2)": 1}, "bonds_to_the_slab_Å": {"C–Al": "2.23", "C–Co": "1.98 to 2.11", "H–Co": "1.79", "O–Al": "1.89 to 1.92", "O–Co": "1.98 to 2.08"}, "to_the_nearest_other_copy_Å": "2.76 to 2.87", "mean_bader_charge_e": -1.14, "work_function_eV": 3.38, "moment_of_the_cell_μB": 1.13, "largest_move_of_a_slab_atom_Å": 0.31, "structure_Å": "C 7.52 6.23 4.47; C 6.46 6.14 3.40; O 6.85 6.06 2.16; C 5.15 6.17 3.85; C 3.95 6.00 3.12; C 2.69 5.87 3.95; O 3.85 5.87 1.86; C 1.64 0.90 6.38; C 1.58 1.13 4.87; O 2.49 1.79 4.34; C 0.48 0.55 4.17; C 0.24 0.54 2.79; C -0.93 -0.25 2.33; O 0.95 1.15 1.90; C 9.87 3.71 3.53; C 8.64 3.45 2.75; O 8.78 3.47 1.45; C 7.40 3.28 3.36; C 6.13 3.32 2.76; C 4.89 3.17 3.56; O 6.00 3.49 1.47; C -0.43 7.99 2.65; C 0.46 7.49 1.56; O 0.47 6.09 1.37; C 1.77 8.09 1.42; C 2.08 9.47 1.81; C 2.68 9.52 3.20; O 1.21 10.46 1.46"}}], "denser_layers": "With 5 copies PET-MAD's relaxations left no such layer: two copies came within bonding distance (34 starts); a copy rose out of contact with the slab (18 starts); one of the slab's atoms left its site (12 starts). DFT didn't try that count. Beyond 3 in the cell further copies bind over 3.5 eV more weakly than a lone one in rev-vdW-DF2, so those rows are forced packings. A real layer may saturate well before that, or take up more by rebuilding the face further.", "whether_the_methods_agree_on_further_copies": {"margin_eV": 0.05, "on_each_member's_sign": {"agree": 2, "disagree": 0}, "on_each_pair's_order": {"agree": 0, "disagree": 1}}, "doubts": ["Some of these results are doubtful; see the notes after them."], "notes_on_the_results": {"doubts": ["The layer of 2 had the program's warning on its electronic state: unconfirmed nonmagnetic state.", "The layer of 4 has a moment, but r²SCAN+rVV10 would make the whole slab a magnet. So that method ran without spin, and its energy includes rev-vdW-DF2's change with spin, of -0.04 eV.", "With 3 in the cell, atoms of the slab move by up to 1.1 Å, which the listed structures don't show. So those energies include a lifting of atoms or a rebuilding of the face, which wasn't searched for itself. They can lie several eV a cell above the lowest, so no further copy's energy is listed between such a row and the next."]}, "run_times": ["a search for a fragment's layers with the learned potential PET-MAD (134 atoms): 2,448 s on 16 vCPUs (AMD EPYC).", "anneals by molecular dynamics, and relaxations with a learned potential, and not DFT, 4 runs (78 to 120 atoms): 106 to 118 s each on one shared H100.", "relaxations with a learned potential, and not DFT, 4 runs (78 to 120 atoms): 1 to 3 s each on one shared H100.", "rev-vdW-DF2 relaxation of a slab in our DFT code, 19 runs (64 to 120 atoms): 17 to 273 s each on 16 vCPUs (AMD EPYC, Intel Xeon).", "rev-vdW-DF2 single point on a slab in our DFT code, with a search for lower electronic states, 7 runs (64 to 120 atoms): 11 to 2,890 s each on 16 vCPUs (AMD EPYC, Intel Xeon).", "r²SCAN+rVV10 single point on a slab in our DFT code, with a search for lower electronic states, 5 runs (64 to 120 atoms): 66 to 152 s each on 16 vCPUs (AMD EPYC).", "optB88-vdW single point on a slab in our DFT code, with a search for lower electronic states, 4 runs (64 to 106 atoms): 23 to 59 s each on 16 vCPUs (AMD EPYC, Intel Xeon).", "RPBE single point on a slab in our DFT code, with a search for lower electronic states, 4 runs (64 to 106 atoms): 18 to 36 s each on 16 vCPUs (AMD EPYC).", "optB88-vdW single point on a slab in our DFT code, with a search for lower electronic states (120 atoms): 393 s on 32 vCPUs (AMD EPYC).", "RPBE single point on a slab in our DFT code, with a search for lower electronic states (120 atoms): 1,279 s on 32 vCPUs (Intel Xeon)."]}